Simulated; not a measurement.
{"series": "Guests in place of Rh at 0.0 and 4.3 Å in Rh(111)", "what_changes": "the guest", "about": "These values are gathered from the members' own records, and the series may have further members that aren't given here. A pair of members is compared in the methods that have both. The methods disagree on it if two put it in opposite orders, each by more than any stated margin, and it's otherwise too close to tell if one is within that margin. Signs are counted likewise. A percentage is null where the mean size is within the margin. Agreement between methods doesn't show that they're right.", "quantities": [{"quantity": "the formation energy at the inner site, in eV", "methods_and_checks": ["Plane-wave PAW DFT in VASP 6.6.1, with its usual datasets at 450 eV. rev-vdW-DF2 made the structures, from the proposals of the learned potential PET-MAD. RPBE, BEEF-vdW and r²SCAN+rVV10 are single points on those, with all lengths scaled to each one's own lattice. The face is an ideal one, in a small cell with no other defect, and energies are electronic unless they say otherwise. The outer site is that element's outermost, and the inner one the deepest that was calculated on the same sublattice, each with its depth under the face's outermost atoms. B, C, N, O, P, S, the halogens, Ga, As, In and Sb are counted from their hydrides less H2, H from H2, Mn from its free atom, and the rest from their solids. Our check against measurements, mostly quoted ones, had only lone atoms in pure metals, with no halogen and only two on a lattice site. It added the interstitials' zero-point energies. For the deepest H's energy against the enthalpy of solution in the bulk, in 14 cases (H), rev-vdW-DF2 was off by a mean 0.11 eV (24% of their mean size), and by 21% in the changes between them, which met our mark. The first figure is 42% in RPBE, 52% in BEEF-vdW and 23% in r²SCAN+rVV10. For the face's state against the deepest, beside the enthalpy of segregation, in 15 cases (C, S, Si and H), rev-vdW-DF2 was off by a mean 0.29 eV (23% of their mean size), and by 56% in the changes between them, which missed our mark. The first figure is 25% in RPBE, 25% in BEEF-vdW and 30% in r²SCAN+rVV10. Those on a lattice site were off by 0.70 eV (50%) and 0.75 eV (79%), against measurements that we had marked beforehand as weak."], "members": [{"member": "H", "note": "At 0.0 Å the guest lies 1.8 Å off the site, at the side of the vacancy, whose own cost these energies include. At 4.3 Å the guest lies 1.2 Å off the site, at the side of the vacancy, whose own cost these energies include.", "rev-vdW-DF2": 1.96, "RPBE": 1.84, "BEEF-vdW": 1.98, "r²SCAN+rVV10": 1.92}, {"member": "B", "note": "At 0.0 Å the guest lies 1.2 Å off the site, beside or over the vacancy, rather than in it. At 4.3 Å the guest lies 1.1 Å off the site, beside or over the vacancy, rather than in it.", "RPBE": 0.3}, {"member": "C", "note": "At 0.0 Å the guest lies 1.8 Å off the site, beside or over the vacancy, rather than in it. At 4.3 Å the guest lies 1.8 Å off the site, beside or over the vacancy, rather than in it. The state at 0.0 Å isn't the lowest that was found. A structure with the guest over 2.4 Å from the site lies 0.08 eV lower, in rev-vdW-DF2 on the structures' mesh, and such structures weren't sought for themselves.", "rev-vdW-DF2": 3.67, "RPBE": 3.73, "BEEF-vdW": 3.62, "r²SCAN+rVV10": 3.87}, {"member": "N", "note": "At 0.0 Å the guest lies 2.2 Å off the site, beside or over the vacancy, rather than in it. At 4.3 Å the guest lies 1.9 Å off the site, beside or over the vacancy, rather than in it. The state at 0.0 Å isn't the lowest that was found. A structure with the guest over 2.4 Å from the site lies 0.67 eV lower, in rev-vdW-DF2 on the structures' mesh, and such structures weren't sought for themselves.", "rev-vdW-DF2": 3.71, "RPBE": 3.88, "BEEF-vdW": 3.74, "r²SCAN+rVV10": 3.9}, {"member": "O", "note": "At 0.0 Å the guest lies 2.0 Å off the site, beside or over the vacancy, rather than in it. At 4.3 Å the guest lies 1.0 Å off the site, beside or over the vacancy, rather than in it.", "rev-vdW-DF2": 3.68, "RPBE": 3.93, "BEEF-vdW": 3.67, "r²SCAN+rVV10": 3.73}, {"member": "F", "note": "At 0.0 Å the guest lies 2.2 Å off the site, beside or over the vacancy, rather than in it.", "rev-vdW-DF2": 3.85, "RPBE": 4.03, "BEEF-vdW": 3.67, "r²SCAN+rVV10": 3.78}, {"member": "Mg"}, {"member": "Al", "rev-vdW-DF2": -1.66, "RPBE": -1.69, "BEEF-vdW": -1.72, "r²SCAN+rVV10": -1.76}, {"member": "Si", "rev-vdW-DF2": -1.13, "RPBE": -1.15, "BEEF-vdW": -1.16, "r²SCAN+rVV10": -1.24}, {"member": "P"}, {"member": "S", "note": "At 0.0 Å the guest lies 1.3 Å off the site, beside or over the vacancy, rather than in it.", "rev-vdW-DF2": 1.02, "RPBE": 1.54, "BEEF-vdW": 1.15, "r²SCAN+rVV10": 1.18}, {"member": "Cl", "rev-vdW-DF2": 3.44, "RPBE": 3.97, "BEEF-vdW": 3.54, "r²SCAN+rVV10": 3.64}, {"member": "Sc", "rev-vdW-DF2": -1.99, "RPBE": -1.87, "BEEF-vdW": -2.06, "r²SCAN+rVV10": -2.06}, {"member": "Ti", "rev-vdW-DF2": -2.39, "RPBE": -2.32, "BEEF-vdW": -2.35, "r²SCAN+rVV10": -2.54}, {"member": "Ni"}, {"member": "Cu"}, {"member": "Zn"}, {"member": "Ge"}, {"member": "As"}, {"member": "Br", "note": "At 0.0 Å the guest lies 2.0 Å off the site, beside or over the vacancy, rather than in it. The state at 0.0 Å isn't the lowest that was found. A structure with the guest over 2.4 Å from the site lies 0.03 eV lower, in rev-vdW-DF2 on the structures' mesh, and such structures weren't sought for themselves.", "rev-vdW-DF2": 3.1, "RPBE": 3.67, "BEEF-vdW": 3.22, "r²SCAN+rVV10": 3.44}, {"member": "Zr", "rev-vdW-DF2": -2.12, "RPBE": -2.09, "BEEF-vdW": -2.19, "r²SCAN+rVV10": -2.24}, {"member": "Nb", "rev-vdW-DF2": -1.86, "RPBE": -1.85, "BEEF-vdW": -1.86, "r²SCAN+rVV10": -1.98}, {"member": "Mo", "rev-vdW-DF2": -1.02, "RPBE": -0.98, "BEEF-vdW": -0.97, "r²SCAN+rVV10": -1.03}, {"member": "Ru", "rev-vdW-DF2": 0.02, "RPBE": 0.03, "BEEF-vdW": 0.03, "r²SCAN+rVV10": 0.03}, {"member": "Pd", "rev-vdW-DF2": 0.3}, {"member": "Ag", "rev-vdW-DF2": 1.19, "RPBE": 1.21, "BEEF-vdW": 1.2, "r²SCAN+rVV10": 1.24}, {"member": "In", "rev-vdW-DF2": -2.14, "RPBE": -1.75, "BEEF-vdW": -2.17, "r²SCAN+rVV10": -2.28}, {"member": "Sn", "RPBE": -0.4}, {"member": "Sb", "rev-vdW-DF2": -1.69, "RPBE": -1.29, "BEEF-vdW": -1.78, "r²SCAN+rVV10": -1.77}, {"member": "I", "note": "At 0.0 Å the guest lies 1.3 Å off the site, beside or over the vacancy, rather than in it.", "rev-vdW-DF2": 2.24, "RPBE": 2.81, "BEEF-vdW": 2.26, "r²SCAN+rVV10": 2.48}, {"member": "Hf", "rev-vdW-DF2": -2.42, "RPBE": -2.36, "BEEF-vdW": -2.46, "r²SCAN+rVV10": -2.57}, {"member": "Ta", "rev-vdW-DF2": -2.08, "RPBE": -2.06, "BEEF-vdW": -2.08, "r²SCAN+rVV10": -2.18}, {"member": "W", "rev-vdW-DF2": -1.11, "RPBE": -1.07, "BEEF-vdW": -1.04, "r²SCAN+rVV10": -1.08}, {"member": "Ir", "rev-vdW-DF2": -0.08, "RPBE": -0.07, "BEEF-vdW": -0.06, "r²SCAN+rVV10": -0.08}, {"member": "Pt", "rev-vdW-DF2": -0.07, "RPBE": -0.07, "BEEF-vdW": -0.05, "r²SCAN+rVV10": -0.09}]}, {"quantity": "the energy at the outer site over that at the inner, in eV", "methods_and_checks": ["Plane-wave PAW DFT in VASP 6.6.1, with its usual datasets at 450 eV. rev-vdW-DF2 made the structures, from the proposals of the learned potential PET-MAD. RPBE, BEEF-vdW and r²SCAN+rVV10 are single points on those, with all lengths scaled to each one's own lattice. The face is an ideal one, in a small cell with no other defect, and energies are electronic unless they say otherwise. The outer site is that element's outermost, and the inner one the deepest that was calculated on the same sublattice, each with its depth under the face's outermost atoms. B, C, N, O, P, S, the halogens, Ga, As, In and Sb are counted from their hydrides less H2, H from H2, Mn from its free atom, and the rest from their solids. Our check against measurements, mostly quoted ones, had only lone atoms in pure metals, with no halogen and only two on a lattice site. It added the interstitials' zero-point energies. For the deepest H's energy against the enthalpy of solution in the bulk, in 14 cases (H), rev-vdW-DF2 was off by a mean 0.11 eV (24% of their mean size), and by 21% in the changes between them, which met our mark. The first figure is 42% in RPBE, 52% in BEEF-vdW and 23% in r²SCAN+rVV10. For the face's state against the deepest, beside the enthalpy of segregation, in 15 cases (C, S, Si and H), rev-vdW-DF2 was off by a mean 0.29 eV (23% of their mean size), and by 56% in the changes between them, which missed our mark. The first figure is 25% in RPBE, 25% in BEEF-vdW and 30% in r²SCAN+rVV10. Those on a lattice site were off by 0.70 eV (50%) and 0.75 eV (79%), against measurements that we had marked beforehand as weak."], "members": [{"member": "H", "note": "At 0.0 Å the guest lies 1.8 Å off the site, at the side of the vacancy, whose own cost these energies include. At 4.3 Å the guest lies 1.2 Å off the site, at the side of the vacancy, whose own cost these energies include.", "rev-vdW-DF2": -1.07, "RPBE": -0.95, "BEEF-vdW": -1.06, "r²SCAN+rVV10": -1.07}, {"member": "B", "note": "At 0.0 Å the guest lies 1.2 Å off the site, beside or over the vacancy, rather than in it. At 4.3 Å the guest lies 1.1 Å off the site, beside or over the vacancy, rather than in it.", "rev-vdW-DF2": -0.84, "RPBE": -0.75, "BEEF-vdW": -0.81, "r²SCAN+rVV10": -0.86}, {"member": "C", "note": "At 0.0 Å the guest lies 1.8 Å off the site, beside or over the vacancy, rather than in it. At 4.3 Å the guest lies 1.8 Å off the site, beside or over the vacancy, rather than in it. The state at 0.0 Å isn't the lowest that was found. A structure with the guest over 2.4 Å from the site lies 0.08 eV lower, in rev-vdW-DF2 on the structures' mesh, and such structures weren't sought for themselves.", "rev-vdW-DF2": -0.96, "RPBE": -0.82, "BEEF-vdW": -0.93, "r²SCAN+rVV10": -0.94}, {"member": "N", "note": "At 0.0 Å the guest lies 2.2 Å off the site, beside or over the vacancy, rather than in it. At 4.3 Å the guest lies 1.9 Å off the site, beside or over the vacancy, rather than in it. The state at 0.0 Å isn't the lowest that was found. A structure with the guest over 2.4 Å from the site lies 0.67 eV lower, in rev-vdW-DF2 on the structures' mesh, and such structures weren't sought for themselves.", "rev-vdW-DF2": -1.61, "RPBE": -1.65, "BEEF-vdW": -1.66, "r²SCAN+rVV10": -1.64}, {"member": "O", "note": "At 0.0 Å the guest lies 2.0 Å off the site, beside or over the vacancy, rather than in it. At 4.3 Å the guest lies 1.0 Å off the site, beside or over the vacancy, rather than in it.", "rev-vdW-DF2": -2.02, "RPBE": -2.1, "BEEF-vdW": -2.01, "r²SCAN+rVV10": -1.97}, {"member": "F", "note": "At 0.0 Å the guest lies 2.2 Å off the site, beside or over the vacancy, rather than in it.", "rev-vdW-DF2": -2.71, "RPBE": -2.78, "BEEF-vdW": -2.66, "r²SCAN+rVV10": -2.74}, {"member": "Mg", "rev-vdW-DF2": -0.88, "BEEF-vdW": -0.68, "r²SCAN+rVV10": -0.87}, {"member": "Al", "rev-vdW-DF2": -0.43, "r²SCAN+rVV10": -0.42}, {"member": "Si", "rev-vdW-DF2": -0.67, "r²SCAN+rVV10": -0.69}, {"member": "P", "rev-vdW-DF2": -1.31, "RPBE": -1.26, "BEEF-vdW": -1.24, "r²SCAN+rVV10": -1.41}, {"member": "S", "note": "At 0.0 Å the guest lies 1.3 Å off the site, beside or over the vacancy, rather than in it.", "rev-vdW-DF2": -1.77, "RPBE": -1.8, "BEEF-vdW": -1.72, "r²SCAN+rVV10": -1.96}, {"member": "Sc", "rev-vdW-DF2": -0.61, "RPBE": -0.47, "BEEF-vdW": -0.42}, {"member": "Ti", "r²SCAN+rVV10": 0.15}, {"member": "Ni", "rev-vdW-DF2": -0.21, "RPBE": -0.16, "BEEF-vdW": -0.19, "r²SCAN+rVV10": -0.18}, {"member": "Cu", "RPBE": -0.49, "r²SCAN+rVV10": -0.53}, {"member": "Zn", "rev-vdW-DF2": -0.77, "BEEF-vdW": -0.68, "r²SCAN+rVV10": -0.72}, {"member": "Ge", "rev-vdW-DF2": -1.08, "RPBE": -0.93, "BEEF-vdW": -0.93, "r²SCAN+rVV10": -1.06}, {"member": "As", "rev-vdW-DF2": -1.46, "RPBE": -1.35, "BEEF-vdW": -1.31, "r²SCAN+rVV10": -1.54}, {"member": "Br", "note": "At 0.0 Å the guest lies 2.0 Å off the site, beside or over the vacancy, rather than in it. The state at 0.0 Å isn't the lowest that was found. A structure with the guest over 2.4 Å from the site lies 0.03 eV lower, in rev-vdW-DF2 on the structures' mesh, and such structures weren't sought for themselves.", "rev-vdW-DF2": -3.47, "RPBE": -3.61, "BEEF-vdW": -3.5, "r²SCAN+rVV10": -3.87}, {"member": "Zr", "rev-vdW-DF2": -0.44, "BEEF-vdW": -0.21, "r²SCAN+rVV10": -0.48}, {"member": "Nb", "rev-vdW-DF2": 0.2, "RPBE": 0.3, "r²SCAN+rVV10": 0.19}, {"member": "Mo", "rev-vdW-DF2": 0.39, "RPBE": 0.44, "r²SCAN+rVV10": 0.38}, {"member": "Ru", "BEEF-vdW": 0.29}, {"member": "Pd", "rev-vdW-DF2": -0.48, "RPBE": -0.48, "BEEF-vdW": -0.49, "r²SCAN+rVV10": -0.5}, {"member": "Ag", "rev-vdW-DF2": -1.15, "RPBE": -1.14, "BEEF-vdW": -1.14, "r²SCAN+rVV10": -1.19}, {"member": "In", "rev-vdW-DF2": -1.57, "RPBE": -1.39, "BEEF-vdW": -1.35, "r²SCAN+rVV10": -1.55}, {"member": "Sn", "rev-vdW-DF2": -1.56, "RPBE": -1.35, "BEEF-vdW": -1.31, "r²SCAN+rVV10": -1.55}, {"member": "Sb", "rev-vdW-DF2": -1.71, "RPBE": -1.51, "BEEF-vdW": -1.44, "r²SCAN+rVV10": -1.74}, {"member": "I", "note": "At 0.0 Å the guest lies 1.3 Å off the site, beside or over the vacancy, rather than in it.", "rev-vdW-DF2": -3.33, "RPBE": -3.22, "BEEF-vdW": -3.12, "r²SCAN+rVV10": -3.61}, {"member": "Hf", "rev-vdW-DF2": -0.21, "RPBE": -0.08, "BEEF-vdW": -0.01, "r²SCAN+rVV10": -0.2}, {"member": "Ta", "rev-vdW-DF2": 0.29, "RPBE": 0.38, "BEEF-vdW": 0.43}, {"member": "W", "rev-vdW-DF2": 0.48, "RPBE": 0.53, "r²SCAN+rVV10": 0.48}, {"member": "Ir", "RPBE": 0.12, "BEEF-vdW": 0.15, "r²SCAN+rVV10": 0.11}, {"member": "Pt", "RPBE": -0.35, "r²SCAN+rVV10": -0.38}]}]}